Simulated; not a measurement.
{"property": "formation energy and charge levels of a defect in a 2D semiconductor or insulator", "host": "monolayer WSe₂ (2H) under 4% biaxial tension", "formula": "WSe2", "defect": "an adatom of C", "symbol": "C_ad", "series": ["Adatoms on monolayer WSe₂ under 4% biaxial tension, with what is put in changing", "C_ad in monolayer WSe₂, with the biaxial strain changing"], "method": "Plane-wave PAW DFT in our DFT code, on a free-standing monolayer that repeats only in its plane, with no symmetry and no vibrations. r²SCAN+rVV10 made 85 rough relaxations in a cell of 48 sites at one k-point, from different sites, remade bonds, random moves and net spins, and from the lowest neutral shapes among 120 relaxations in a learned potential. The search had no starts from the learned potential PET-MAD. In 3,051 other cases its starts gave a neutral form over 0.1 eV (4% of a typical gap) below the other first starts' in 1.0%, and such a form of another defect in 2.4%. That test covered only neutral states. r²SCAN+rVV10 relaxed the lowest few at each charge in the main cell of 108 sites at Γ, and HSE06, which has no dispersion here, relaxed the lowest few of those, and each charge's shape at the next. r²SCAN+rVV10 also tried HSE06's lowest. rev-vdW-DF2 relaxed only r²SCAN+rVV10's lowest, or failing that HSE06's. Each of these three functionals has its own lattice, which is strained and held. Forces were brought under 0.025 eV/Å. The charges from −2 to +2 were tried. The screened hybrid is a single point on HSE06's structure. It is r²SCAN with a share of exact exchange that follows the sheet's calculated screening, from 6% at short range to 100% at long range. Spin–orbit coupling is only in the values that name it, which are single points with any moment along the normal. Each listed charge's lowest state in the main cell was tested by our DFT code's search for lower electronic states. A charged cell is corrected to a lone defect by our own form of the dielectric-slab correction (after Komsa and others, Phys. Rev. X 4, 031044), with r²SCAN+rVV10's static polarisabilities and the far atoms' potentials.", "lab_check_and_known_error": "This kind missed its lab check for levels, sites and ionisation energies, and passed it for the type of doping. The levels were measured by tunnelling in Mo and W dichalcogenides on substrates, while these sheets are free, and are themselves uncertain by 0.1 to 0.35 eV. With spin–orbit shifts added, HSE06's one-electron levels missed 21 measured depths by 0.30 eV on average (14% of the gap, against a mark of 10%), mostly by being shallower, and ordered 87% of clearly different pairs rightly. Its charge transition levels missed 12 by 0.29 eV (15%), the screened hybrid's by 0.27 (14%), and both ordered only 55% rightly. HSE06 had the measured type of doping in 24 of 26 cases, and the site, shape or spin in 10 of 14, some of them measured on thicker crystals, and two hosts' ionisation energies missed by 3% on average. Before doubtful measurements were set aside those were 25 of 29, 10 of 15 and, for three hosts, 6%. No formation energy was checked against a measurement. In r²SCAN+rVV10, and mostly in Mo and W dichalcogenides, a cell about twice as large moved formation energies and levels by 0.02 eV on average (under 1% of the mean energy or gap), though a shallow carrier's can move by 0.2. In that functional VASP repeated 49 formation energies to 0.02 eV on average (0.7% of their mean size), and 99 levels to under 0.01 eV (0.3% of the gap). In 59 cases from across this kind, a search with three times the starts found an HSE06 state that was over 0.1 eV lower (4% of a typical gap) at 10 of 195 charges, by up to 0.85 eV, though at none in a Mo or W dichalcogenide.", "definitions": "A defect counts as named while its guests stay near their sites and no other atom leaves its own by most of a bond. Other defects of the same atoms, such as swaps, weren't searched in full. Charge transition levels are thermodynamic, between the lowest shapes and spins found at each charge, and include the weakly screened energy of charging a sheet in vacuum. Of the band gaps, only the screened hybrid's and G₀W₀'s have that energy too, so a level just beyond another method's edge (a negative depth) can be inside a free sheet's gap. The screened hybrid's depths can be a few tenths of an eV too large, as its gap is mostly wider than G₀W₀'s and lacks spin–orbit coupling. A substrate or a dielectric would narrow the gap, and make donors and acceptors shallower. A carrier spreads over the cell if its mean weight on the outer half of the atoms is over 60% of that on all. A charge that is only such a carrier isn't counted, and a method that doesn't hold a charge has no value for its levels. A defect that is positive at mid-gap acts as a donor, and one that is negative as an acceptor, while a neutral one may still be a deep trap. There two charges are given where a level lies within 0.1 eV, and a neutral defect's spread carrier counts as given up. The screening length is 2π times the in-plane polarisability. One-electron levels are Kohn–Sham eigenvalues above that method's valence band, aligned by the far atoms with no charge correction. They're among the ten bands on either side of the last filled one, less those that spread over the cell. Without spin or spin–orbit coupling each holds two electrons. HSE06's solid reservoirs have r²SCAN+rVV10's cells, which are scaled to its own minimum unless they hold layers, chains or molecules. In a limit that is rich in one of the host's elements, the monolayer sets the other's, and no further compound is considered. A method in which the monolayer is unstable against its elements has no such limits. Heights count from the bent sheet, and nearest atoms are in Å from the defect's middle, with z along the normal. Moments are Hirshfeld's. A small v is a vacancy.", "notes": ["In HSE06 and r²SCAN+rVV10 neutral C_ad is metastable, since the same atoms are lower as another defect, which is described at the end. No barrier between them was calculated, and no other neutral value is of that form.", "At the charge +1 the atoms ended as another defect than HSE06's, or didn't settle, in r²SCAN+rVV10, rev-vdW-DF2 and r²SCAN+rVV10 with spin–orbit coupling, so those values are left out.", "At the charge -1, r²SCAN+rVV10 didn't hold a further electron at the defect.", "At the charge -2, r²SCAN+rVV10 didn't hold a further electron at the defect.", "In the screened hybrid the charge +2 is stable over less than 0.15 eV, which is within the method's error."], "host_values": {"lattice_constants_Å": {"HSE06": [3.419], "r²SCAN+rVV10": [3.431], "rev-vdW-DF2": [3.437]}, "bonds_in_HSE06_Å": {"W–Se": [2.55]}, "band_gap_eV": {"HSE06": 1.49, "screened hybrid": 1.95, "r²SCAN+rVV10": 1.12, "rev-vdW-DF2": 1.09, "r²SCAN+rVV10 with spin–orbit coupling": 0.96}, "valence_band_from_the_vacuum_eV": {"HSE06": -5.59, "screened hybrid": -5.85, "r²SCAN+rVV10": -5.4, "rev-vdW-DF2": -5.42, "r²SCAN+rVV10 with spin–orbit coupling": -5.26}, "static_screening_length_in_r²SCAN+rVV10_Å": 47.7, "formation_energy_eV_per_formula_unit": {"HSE06": -1.8, "r²SCAN+rVV10": -1.48, "rev-vdW-DF2": -1.35}}, "formation_energy_when_neutral_eV": {"caution": "Some of these results are doubtful; see the notes after them.", "from graphite": {"HSE06": 6.31, "r²SCAN+rVV10": 6.13, "rev-vdW-DF2": 5.85}, "notes_on_the_results": {"caution": ["At the charge 0 the same atoms were 3.1 eV lower as another defect, in HSE06, which isn't counted."]}}, "energy_released_as_the_free_neutral_atom_joins_the_sheet_eV": {"HSE06": 1.38, "r²SCAN+rVV10": 1.58, "rev-vdW-DF2": 1.96}, "charge_with_the_Fermi_level_at_mid_gap": {"HSE06": "+1 or 0", "screened hybrid": "+1 or 0"}, "charges_stable_within_the_gap": {"HSE06": [1, 0], "screened hybrid": [2, 1, 0]}, "charge_transition_levels": [{"transition": "(+2/+1)", "caution": "Some of these results are doubtful; see the notes after them.", "from_the_vacuum_eV": {"HSE06": -5.73, "screened hybrid": -5.72}, "above_the_valence_band_eV": {"HSE06": -0.14, "screened hybrid": 0.13}, "below_the_conduction_band_eV": {"HSE06": 1.62, "screened hybrid": 1.83}, "notes_on_the_results": {"caution": ["At the charge +2 the same atoms were 1.8 eV lower as another defect, in r²SCAN+rVV10's rough search, which isn't counted. At the charge +1 the same atoms were 2.3 eV lower as another defect, in r²SCAN+rVV10, which isn't counted."]}}, {"transition": "(+1/0)", "caution": "Some of these results are doubtful; see the notes after them.", "from_the_vacuum_eV": {"HSE06": -4.83, "screened hybrid": -4.88}, "above_the_valence_band_eV": {"HSE06": 0.76, "screened hybrid": 0.96}, "below_the_conduction_band_eV": {"HSE06": 0.73, "screened hybrid": 0.99}, "notes_on_the_results": {"caution": ["At the charge +1 the same atoms were 2.3 eV lower as another defect, in r²SCAN+rVV10, which isn't counted. At the charge 0 the same atoms were 3.1 eV lower as another defect, in HSE06, which isn't counted."]}}], "agreement_of_the_methods": "HSE06, r²SCAN+rVV10 and rev-vdW-DF2 agree on the sign of the formation energy from the elements, and span 0.46 eV, or 7% of the largest. HSE06 and screened hybrid agree on its charge at mid-gap, though a level lies close to there. From the vacuum, the 2 functionals' (+2/+1) levels span 0.01 eV, or 1% of HSE06's gap. From the vacuum, the 2 functionals' (+1/0) levels span 0.05 eV, or 3% of HSE06's gap.", "states": [{"charge": 2, "method": "HSE06", "net_spin_μB": 0, "structure": "One C lies 0.33 Å beyond the sheet's outer plane of atoms, in line with a site of W along the normal, with 3 Se at 2.03 Å and 1 W at 2.06 Å.", "Bader_charges_e": ["C -0.72"], "one_electron_levels_in_the_gap_eV": {"HSE06": ["1.33 (×2): empty, 62% on W, 29% on Se, 8% on C"], "r²SCAN+rVV10 with spin–orbit coupling": ["0.74 (×4): empty", "0.79 (×2): empty"]}, "charge_correction_eV": 2.75, "nearest_atoms": ["C 0.00 0.00 1.96", "Se 0.00 2.02 1.71", "Se 1.75 -1.01 1.71", "Se -1.75 -1.01 1.71", "W 0.00 0.00 -0.10", "W 1.73 2.93 0.01", "W -1.73 2.93 0.01", "W 3.40 0.04 0.01", "W 1.67 -2.97 0.01", "W -3.40 0.04 0.01", "W -1.67 -2.97 0.01"]}, {"charge": 1, "method": "HSE06", "net_spin_μB": 1, "structure": "One C lies 1.53 Å from the sheet's middle plane, in line with a site of W along the normal, with 3 Se at 1.96 (×2) and 2.05 Å and 1 W at 2.01 Å. Of the host's atoms, these have drawn apart: Se–W from 2.55 to 3.07 Å and Se–W from 2.55 to 3.08 Å.", "largest_moments_μB": ["W 0.80", "Se 0.05", "Se 0.05"], "Bader_charges_e": ["C -0.83"], "one_electron_levels_in_the_gap_eV": {"HSE06": ["0.09: up, filled, 66% on W, 31% on Se", "1.34: up, empty, 63% on W, 29% on Se, 8% on C"]}, "charge_correction_eV": 0.7, "nearest_atoms": ["C 0.00 0.00 1.46", "Se -0.10 1.93 1.76", "Se 1.62 -1.06 1.76", "W -0.20 -0.12 -0.53", "Se -1.78 -1.03 1.54", "W 1.60 2.87 -0.02", "W 3.29 -0.05 -0.02", "W -1.84 2.85 -0.04", "W 1.55 -3.02 -0.04", "Se -0.11 2.02 -1.76", "Se 1.69 -1.11 -1.76", "Se 3.31 1.91 1.60", "W -3.56 -0.04 -0.07", "W -1.81 -3.07 -0.07"], "next_states_found": [{"higher_by_eV": {"HSE06": 0.17}, "net_spin_μB": 1, "structure": "One C lies 0.48 Å beyond the sheet's outer plane of atoms, in line with a site of W along the normal, with 2 Se at 2.02 Å and 1 W at 2.08 Å."}]}, {"charge": 0, "method": "HSE06", "net_spin_μB": 0, "structure": "One C lies 0.49 Å beyond the sheet's outer plane of atoms, in line with a site of W along the normal, with 2 Se at 2.01 Å and 1 W at 2.05 Å.", "Bader_charges_e": ["C -0.68"], "one_electron_levels_in_the_gap_eV": {"HSE06": ["0.60: filled, 62% on W, 29% on Se, 10% on C"], "r²SCAN+rVV10 with spin–orbit coupling": ["0.43 (×2): filled"]}, "nearest_atoms": ["C 0.00 0.00 2.18", "Se -1.70 -0.99 1.76", "Se 1.70 -0.99 1.76", "W 0.00 0.37 0.16", "Se 0.00 2.46 1.62", "Se 0.00 -3.90 1.66"]}], "lowest_neutral_shapes_of_the_search": [{"method": "r²SCAN+rVV10, roughly, in the small cell", "above_the_lowest_eV": 0.0, "net_spin_μB": 0, "structure": "One C lies 0.51 Å beyond the sheet's outer plane of atoms, in line with a site of W along the normal, with 2 Se at 2.02 Å and 1 W at 2.07 Å."}, {"method": "r²SCAN+rVV10, roughly, in the small cell", "above_the_lowest_eV": 1.18, "net_spin_μB": 0, "structure": "One C lies 1.81 Å beyond the sheet's outer plane of atoms, in line with a site of Se along the normal, with 1 Se at 1.81 Å."}], "the_same_neutral_atoms_as_another_defect": {"lower_by_eV": {"HSE06": 3.13, "r²SCAN+rVV10": 3.03}, "method": "HSE06", "net_spin_μB": 0, "structure": "One C lies in the sheet's middle plane, in a hollow, with 3 W at 2.11 Å."}, "run_times": ["r²SCAN+rVV10 single point in our DFT code (48 atoms): 34 s on 4 vCPUs (Intel Xeon).", "r²SCAN+rVV10 rough relaxations of the search, up to eight in turn, in our DFT code, 14 runs (49 atoms): 360 to 3,849 s each on 4 vCPUs (AMD EPYC 9755).", "relaxations with a learned potential, and not DFT (49 atoms): 11 s on one shared H100.", "r²SCAN+rVV10 single point in our DFT code, 5 runs (108 to 109 atoms): 76 to 154 s each on 16 vCPUs (AMD EPYC 9755, Intel Xeon, Intel Xeon 6975P-C).", "r²SCAN+rVV10 relaxation in our DFT code, 8 runs (109 atoms): 75 to 1,210 s each on 16 vCPUs (AMD EPYC 9755, Intel Xeon 6975P-C).", "HSE06 single point in our DFT code (108 atoms): 291 s on 16 vCPUs (AMD EPYC 9755).", "HSE06 relaxation in our DFT code, 10 runs (109 atoms): 12 to 33 s each on one H100.", "r²SCAN+rVV10 search for a lower electronic state in our DFT code, 4 runs (109 atoms): 571 to 861 s each on 16 vCPUs (AMD EPYC 9755, Intel Xeon 6975P-C).", "HSE06 search for a lower electronic state in our DFT code, 4 runs (109 atoms): 46 to 74 s each on one H100.", "screened hybrid single point in our DFT code (108 atoms): 25 s on one H100.", "screened hybrid single point with a search for a lower electronic state in our DFT code, 3 runs (109 atoms): 50 to 123 s each on one H100.", "rev-vdW-DF2 single point in our DFT code (108 atoms): 64 s on 16 vCPUs (Intel Xeon).", "rev-vdW-DF2 relaxation with a search for a lower electronic state in our DFT code, 3 runs (109 atoms): 114 to 410 s each on 16 vCPUs (AMD EPYC 9755, Intel Xeon 6975P-C).", "r²SCAN+rVV10 spin–orbit single point in our DFT code (108 atoms): 15 s on one H100.", "r²SCAN+rVV10 spin–orbit single point with a search for a lower electronic state in our DFT code, 3 runs (109 atoms): 21 to 49 s each on one H100."]}